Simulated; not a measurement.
{"formula": "PbIn2I2Br2", "space_group": "C2/m", "property": "effective masses", "method": {"name": "r²SCAN+rVV10 without spin–orbit coupling or phonons, as the bare bands' conductivity masses, averaged over each edge's carriers at 300 K", "program": "The DFT code and BoltzTraP2 26.3.1", "known_error": "Without spin–orbit coupling, masses in compounds of Tl, Pb, Bi, Po or At can be far off, and in our tests on two lead chalcogenides were about four times the measured ones or more."}, "notes": ["A carrier's mass is the harmonic mean over directions.", "The distance to the next band is the least at one k-point, among the states within 0.1 eV of the edge.", "Spin–orbit coupling on its heavy atoms can change the masses markedly.", "Coordinates of k are in the reciprocal axes of the conventional cell.", "The remaining notes are on the crystal's structure and ground state.", "Without spin–orbit coupling, the gap in r²SCAN+rVV10 of a compound of Pb, Bi or Po can be far wider than the real one, as it is in PbTe and Bi₂Te₃.", "With spin–orbit coupling a gap in r²SCAN+rVV10 is usually too narrow, so it needn't be nearer the real one than the gap without."], "structure": {"cell": {"a": 15.891, "b": 4.448, "c": 7.974, "beta": 112.04}, "sites": [["Pb", "2a", 0, 0, 0], ["In", "4i", 0.129, 0, 0.5661], ["I", "4i", 0.2141, 0, 0.2324], ["Br", "4i", 0.4821, 0, 0.2426]], "relaxed_in": "r²SCAN+rVV10", "starting_structure": "a calculated one from the Alexandria database"}, "values": {"electron_mass_mₑ": 0.53, "electron_masses_by_direction_mₑ": {"along b": 0.27, "at 11° from a": 0.68, "at 11° from the normal to the ab plane": 1.8}, "electron_mass_within_layers_mₑ": 0.46, "electron_density_of_states_mass_mₑ": 0.86, "effective_density_of_conduction_states_at_300_K_per_cm3": 2e+19, "conduction_bottom_at": "Γ", "distance_to_the_next_conduction_band_eV": 1.11, "hole_mass_mₑ": 0.67, "hole_masses_by_direction_mₑ": {"at 11° from the normal to the bc plane": 0.26, "along b": 2.6, "at 11° from c": 3.0}, "hole_mass_within_layers_mₑ": 0.55, "hole_density_of_states_mass_mₑ": 2.4, "effective_density_of_valence_states_at_300_K_per_cm3": 9.1e+19, "valence_top_at": "near k = (0.22, 0.09, 0.31)", "distance_to_the_next_valence_band_eV": 0.61}, "ground_state": {"method": "r²SCAN+rVV10", "program": "dft", "energy_above_hull_meV_per_atom": 48, "magnetic_order": "none"}, "run_times": {"this_property": ["r²SCAN+rVV10 single point with band energies, 3 runs (7 atoms, 36 k-points): from 5 s (bands at 24 k-points) to 9 s (bands at 2 k-points) on 4 vCPUs, summing to 22 s.", "r²SCAN+rVV10 single point with band energies, 4 runs (7 atoms, 36 k-points): from 9 s (bands at 260 k-points) to 16 s (bands at 320 k-points) on 16 vCPUs, summing to 49 s.", "BoltzTraP2, band interpolation and Boltzmann transport (7 atoms, 3 bands, 596 irreducible k-points): 25 s on 4 vCPUs (AMD EPYC).", "Together these used 16 vCPU-minutes."]}}